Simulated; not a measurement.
{"material": "AlB2", "space_group": "P6/mmm (191)", "method": "Plane-wave PAW DFT in our DFT code, on a perfect, fully ordered crystal, which may really be disordered, or stable only at another pressure or temperature. The main method, r²SCAN, relaxed it at 0 K within its space group, and searched its primitive cell for a lower electronic or magnetic state. Its Fermi surface is in r²SCAN, PBEsol, LAK (the meta-GGA of Lebeda, Aschebrock and Kümmel) and HSE06, all from that structure and any moments, with no further search. Spin–orbit coupling is left out unless it's named. The interpolated bands were cut into sheets at a row of energies, for a thermal mean at 295 K, and Chambers's formula was summed over the electrons' semiclassical orbits on them, without magnetic breakdown. Except in any section on phonons, the scattering isn't calculated. Every state is assumed to have either the same mean free path λ or the same relaxation time, whose size then cancels from the weak-field Hall coefficient.", "definitions": "The Hall tensor R is that of E = (R B) × J, and is negative for electrons. Its mean is a third of its trace. The Hall density is 1/|eR|, from that mean, and counts the carriers only for a single round pocket. ρλ is the resistivity times an equal path, and its mean is that of the mean conductivity. The Hall mobility is the size of the mean R over the mean resistivity, so in an anisotropic metal it mixes directions. It's left out where the anisotropy is extreme, or puts it above the mobility for every choice of axes. The ballistic conductance is per area of the named plane. x lies along a, y in the plane of a and b, and z at right angles to both.", "tests": "Our tests, as shares of a Hall tensor's largest component (or of 0.5e-10 m³/C, if that is more), for assumed scattering: in the main method, finer meshes and sheets moved about 4,000 metals' tensors at 0 K by a median 0.3%, about one in 100 by over 10%, and the worst by 56%. Our own sum over the triangles stands in for the orbits where the usual sheets failed, where ρλ differs over tenfold between directions, or where the tensors at 0 and 295 K lie very far apart. In PBEsol, VASP with BoltzTraP2 repeated 131 cells of up to 8 atoms within a median 2.5% for equal paths and 5% for equal times, though a tenth were over about 20% off, and the worst 73%. The finer settings moved the mean transverse magnetoresistance at 100 T nm by a median 0.3% of itself and up to 20%, where it's over 0.001%. HSE06's k-mesh is twice as coarse as the others', and neither it nor the phonons' meshes were tested.", "lab_check": "Our Hall coefficients missed their lab check, which was fixed beforehand for equal paths. In 15 nonmagnetic compounds at room temperature, two of them silicides and none an aluminide, the main method's differed from the measured ones by a median 59%, with one sign wrong, and 5 of 14 elements' signs were wrong too. For equal times the compounds' differed by 57%, with no sign wrong. With the phonons' own scattering they differed by 39%, with no sign wrong, in the 14 that gave a value. Most of the measurements are of films or were read off figures, and three doubtful ones were left out. Other studies of three of our worst misses, which we looked for only afterwards, differ from those used by up to tenfold and lie nearer to ours, so these figures may overstate our errors up to twofold.", "series": ["Crystals in P6/mmm with 2 B and 1 X in the primitive cell: Hall coefficients"], "with_the_phonons'_scattering": {"method": "The linearised Boltzmann equation was solved at 295 K, at each functional's own 0 K lattice and without spin–orbit coupling, with harmonic phonons and their couplings from density-functional perturbation theory. It leaves out thermal expansion, anharmonicity, defects and all other scattering. The mean free path is ρλ over the resistivity, averaged over three axes.", "by_method": {"r²SCAN": {"Hall_coefficient_1e-10_m3_C": {"field along a": -1.63, "field along c": 0.329, "mean": -0.974}, "resistivity_uohm_cm": {"along a": 4.08, "along c": 3.44, "mean": 3.84}, "mean_free_path_nm": 24.7, "Hall_mobility_cm2_V_s": 25.0, "cell_lengths_A": [2.994, 2.994, 3.269]}, "PBEsol": {"Hall_coefficient_1e-10_m3_C": {"field along a": -1.68, "field along c": 0.058, "mean": -1.1}, "resistivity_uohm_cm": {"along a": 3.68, "along c": 3.2, "mean": 3.51}, "mean_free_path_nm": 26.5, "Hall_mobility_cm2_V_s": 31.0, "cell_lengths_A": [2.997, 2.997, 3.265]}, "RPBE": {"Hall_coefficient_1e-10_m3_C": {"field along a": -1.73, "field along c": -0.008, "mean": -1.16}, "resistivity_uohm_cm": {"along a": 4.03, "along c": 3.57, "mean": 3.87}, "mean_free_path_nm": 24.2, "Hall_mobility_cm2_V_s": 30.0, "cell_lengths_A": [3.024, 3.024, 3.315]}}, "the_resistivity's_lab_check": "This method missed its lab check. At room temperature the main method differed from the measured phonon-limited resistivities of 10 compounds by a factor of 1.6 on average (7 too low). Studies of one compound can differ by 70%. It differed from 16 less certain values, most of which include defects' resistance, by a factor of 1.9 on average (15 too low)."}, "Hall_coefficient_at_295_K_for_assumed_scattering_1e-10_m3_C": {"r²SCAN": {"equal_mean_free_paths": {"field along a": -1.92, "field along c": -0.018, "mean": -1.28}, "equal_relaxation_times": {"field along a": -1.35, "field along c": 0.623, "mean": -0.69}}, "PBEsol": {"equal_mean_free_paths": {"field along a": -1.85, "field along c": -0.039, "mean": -1.25}, "equal_relaxation_times": {"field along a": -1.37, "field along c": 0.401, "mean": -0.778}}, "LAK": {"equal_mean_free_paths": {"field along a": -1.91, "field along c": 0.011, "mean": -1.27}, "equal_relaxation_times": {"field along a": -1.34, "field along c": 0.657, "mean": -0.673}}, "HSE06": {"equal_mean_free_paths": {"field along a": -1.93, "field along c": -0.105, "mean": -1.32}, "equal_relaxation_times": {"field along a": -1.37, "field along c": 0.511, "mean": -0.741}}}, "its_mean_for_equal_paths": {"sign": "All 4 methods with a value have it negative, though they share that assumption.", "range_across_methods_1e-10_m3_C": 0.07, "as_percent_of_their_mean_size": 5.5}, "from_that_mean": {"r²SCAN": {"sign": "as of electrons", "Hall_density_1e22_per_cm3": 4.86, "Hall_density_per_atom": 0.411, "Hall_mobility_for_each_nm_of_path_cm2_V_s": 1.4}, "PBEsol": {"sign": "as of electrons", "Hall_density_1e22_per_cm3": 5.01, "Hall_density_per_atom": 0.424, "Hall_mobility_for_each_nm_of_path_cm2_V_s": 1.39}, "LAK": {"sign": "as of electrons", "Hall_density_1e22_per_cm3": 4.92, "Hall_density_per_atom": 0.416, "Hall_mobility_for_each_nm_of_path_cm2_V_s": 1.39}, "HSE06": {"sign": "as of electrons", "Hall_density_1e22_per_cm3": 4.72, "Hall_density_per_atom": 0.399, "Hall_mobility_for_each_nm_of_path_cm2_V_s": 1.44}}, "by_band_in_r²SCAN_for_equal_paths": {"about": "The bands near the Fermi level, upwards in energy, but for those with next to no part. Two that a screw axis sticks together on a face of the zone count as one.", "bands": [{"percent_of_the_conductivity": 0.3, "part_of_the_mean_Hall_coefficient_1e-10_m3_C": 0.122}, {"percent_of_the_conductivity": 83.4, "part_of_the_mean_Hall_coefficient_1e-10_m3_C": -0.623}, {"percent_of_the_conductivity": 16.3, "part_of_the_mean_Hall_coefficient_1e-10_m3_C": -0.784}]}, "magnetoresistance": {"about": "The rise of the resistivity in a field, in % and to no finer than 0.001, for equal paths. It depends only on the field times the path. A mean is over fields and currents along x, y and z. These values have no lab check.", "transverse_mean": {"r²SCAN": {"100 T nm": 0.2, "1000 T nm": 7.7}, "PBEsol": {"100 T nm": 0.19, "1000 T nm": 7.9}, "LAK": {"100 T nm": 0.2, "1000 T nm": 7.8}, "HSE06": {"100 T nm": 0.2, "1000 T nm": 7.6}}, "longitudinal_mean": {"r²SCAN": {"100 T nm": 0.05, "1000 T nm": 2.5}, "PBEsol": {"100 T nm": 0.049, "1000 T nm": 2.4}, "LAK": {"100 T nm": 0.05, "1000 T nm": 2.5}, "HSE06": {"100 T nm": 0.05, "1000 T nm": 2.5}}, "in_r²SCAN_at_100_T_nm": {"field along x": {"current along x": 0.074, "current along y": 0.22, "current along z": 0.12}, "field along y": {"current along x": 0.22, "current along y": 0.074, "current along z": 0.12}, "field along z": {"current along x": 0.25, "current along y": 0.25, "current along z": 0.002}}}, "Fermi_surface": {"r²SCAN": {"rho_lambda_1e-16_ohm_m2": {"along a": 11.2, "along c": 6.73, "mean": 9.15}, "mean_speed_1e5_m_s": 15.8, "ballistic_conductance_1e15_S_m2": {"(0001)": 1.02, "(10-10)": 0.744, "(11-20)": 0.708, "(10-11)": 0.823}}, "PBEsol": {"rho_lambda_1e-16_ohm_m2": {"along a": 10.7, "along c": 6.68, "mean": 8.93}, "mean_speed_1e5_m_s": 15.1, "ballistic_conductance_1e15_S_m2": {"(0001)": 1.03, "(10-10)": 0.769, "(11-20)": 0.732, "(10-11)": 0.843}}, "LAK": {"rho_lambda_1e-16_ohm_m2": {"along a": 11.2, "along c": 6.67, "mean": 9.13}, "mean_speed_1e5_m_s": 16.1, "ballistic_conductance_1e15_S_m2": {"(0001)": 1.02, "(10-10)": 0.744, "(11-20)": 0.708, "(10-11)": 0.826}}, "HSE06": {"rho_lambda_1e-16_ohm_m2": {"along a": 11.0, "along c": 6.93, "mean": 9.19}, "mean_speed_1e5_m_s": 17.0, "ballistic_conductance_1e15_S_m2": {"(0001)": 0.998, "(10-10)": 0.752, "(11-20)": 0.714, "(10-11)": 0.817}}}, "at_0_K": {"Hall_coefficient_1e-10_m3_C": {"r²SCAN": {"equal_mean_free_paths": {"field along a": -1.92, "field along c": -0.01, "mean": -1.28}, "equal_relaxation_times": {"field along a": -1.35, "field along c": 0.625, "mean": -0.69}}}, "largest_change_of_a_component_with_finer_meshes_and_sheets_in_r²SCAN": {"equal_mean_free_paths": {"1e-10_m3_C": 0.001, "percent_of_the_largest_component": 0.1}, "equal_relaxation_times": {"1e-10_m3_C": 0.001, "percent_of_the_largest_component": 0.1}}}, "copper_calculated_likewise": {"Hall_coefficient_at_295_K_1e-10_m3_C": {"with_the_phonons'_scattering": {"r²SCAN": -0.399, "PBEsol": -0.389, "RPBE": -0.477}, "equal_mean_free_paths": {"r²SCAN": -0.357, "PBEsol": -0.358, "LAK": -0.35, "HSE06": -0.375}, "equal_relaxation_times": {"r²SCAN": -0.452, "PBEsol": -0.453, "LAK": -0.444, "HSE06": -0.472}}, "transverse_magnetoresistance_at_100_T_nm_percent": {"r²SCAN": 0.027, "PBEsol": 0.027, "LAK": 0.027, "HSE06": 0.028}}, "structure_in_r²SCAN": {"conventional_cell": {"lengths_A": [2.9937, 2.9937, 3.2691], "angles_deg": [90.0, 90.0, 120.0]}, "primitive_vectors_A": [[2.9937, 0.0, 0.0], [-1.4969, 2.5926, 0.0], [0.0, 0.0, 3.2691]], "fractional_sites": [["Al", 0.0, 0.0, 0.0], ["B", 0.3333, 0.6667, 0.5], ["B", 0.6667, 0.3333, 0.5]]}, "run_times": ["r²SCAN relaxation of the crystal, with a search for lower electronic states, in our DFT code (3 atoms): 13 s on 32 vCPUs (AMD EPYC).", "r²SCAN Fermi sheets at 295 K, with their orbits in a magnetic field, in our DFT code (3 atoms): 125 s on 16 vCPUs (AMD EPYC).", "r²SCAN Fermi sheets at 0 K, with their orbits in a magnetic field, in our DFT code, 2 runs (3 atoms): 8 to 18 s each on 16 vCPUs (AMD EPYC).", "PBEsol Fermi sheets at 295 K, with their orbits in a magnetic field, in our DFT code (3 atoms): 76 s on 16 vCPUs (Intel Xeon).", "LAK Fermi sheets at 295 K, with their orbits in a magnetic field, in our DFT code (3 atoms): 153 s on 16 vCPUs (Intel Xeon).", "HSE06 Fermi sheets at 295 K, with their orbits in a magnetic field, in our DFT code (3 atoms): 97 s on 16 vCPUs (AMD EPYC 9R45).", "r²SCAN phonons and their Hall coefficient, in our DFT code (3 atoms): 184 s on 32 vCPUs (Intel Xeon).", "PBEsol relaxation of the crystal, with a search for lower electronic states, in our DFT code (3 atoms): 26 s on 32 vCPUs (AMD EPYC).", "PBEsol phonons and their Hall coefficient, in our DFT code (3 atoms): 255 s on 32 vCPUs (AMD EPYC 9755).", "RPBE relaxation of the crystal, with a search for lower electronic states, in our DFT code (3 atoms): 14 s on 32 vCPUs (Intel Xeon).", "RPBE phonons and their Hall coefficient, in our DFT code (3 atoms): 155 s on 32 vCPUs (AMD EPYC 9755)."]}